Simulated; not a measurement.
{"formula": "KBi2CuS4", "space_group": "Cmc2_1", "property": "electric field gradients and quadrupole couplings", "method": {"name": "r²SCAN", "program": "dft", "known_error": "In our tests on 74 crystals, 83 quadrupole couplings of various elements lay typically 10% from the measured ones, and within 25% four times in five, though small ones can be far off."}, "notes": ["The gradients are for atoms at rest. Vzz is the tensor's principal value of largest size. A coupling is the size of eQVzz/h, for the isotope's tabulated quadrupole moment Q (Stone, IAEA, INDC(NDS)-0833, 2021, and for Bi arXiv:2503.19488). A site's number counts its element's sites in the structure's order. The gradients are calculated with harder PAW data than usual, which can change the gradients at elements other than Bi by about a tenth.", "Spin–orbit coupling is left out, which can move the gradients at and beside Bi. In our tests it moved some heavy elements' by next to nothing, and Bi's in Bi₂Se₃ by over half.", "The remaining notes are on the crystal's structure and ground state.", "The ground state's two gaps alone don't show whether spin–orbit coupling has inverted the bands.", "r²SCAN puts Cu's and Ag's filled d levels too high, so such a compound's gap is typically 0.6 to 1.1 eV too narrow, and can close.", "With spin–orbit coupling a gap in r²SCAN is usually too narrow, unless the bands are inverted, so it needn't be nearer the real one than the gap without."], "caution": "Some of these results are doubtful; see the notes after them.", "structure": {"cell": {"a": 4.022, "b": 13.821, "c": 14.33}, "sites": [["K", "4a", 0, 0.1112, 0], ["Bi", "4a", 0, 0.3493, 0.2098], ["Bi", "4a", 0, 0.3817, 0.827], ["Cu", "4a", 0, 0.1486, 0.5262], ["S", "4a", 0, 0.0158, 0.78], ["S", "4a", 0, 0.2546, 0.373], ["S", "4a", 0, 0.2671, 0.6431], ["S", "4a", 0, 0.4289, 0.0065]], "relaxed_in": "r²SCAN", "starting_structure": "a measured one from the Crystallography Open Database"}, "values": {"sites": {"K": {"Vzz_1e21_V_per_m2": -0.53, "asymmetry": 0.23, "isotope": "39K", "quadrupole_coupling_size_MHz": 0.772, "highest_NQR_line_MHz": 0.389}, "Bi1": {"Vzz_1e21_V_per_m2": -19.1, "asymmetry": 0.22, "Vzz_axis": "at 26° to its shortest bond (to S)", "isotope": "209Bi", "quadrupole_coupling_size_MHz": 195, "highest_NQR_line_MHz": 32.4}, "Bi2": {"Vzz_1e21_V_per_m2": -18.2, "asymmetry": 0.02, "Vzz_axis": "towards a neighbouring S", "isotope": "209Bi", "quadrupole_coupling_size_MHz": 186, "highest_NQR_line_MHz": 31.0}, "Cu": {"Vzz_1e21_V_per_m2": 7.91, "asymmetry": 0.35, "isotope": "63Cu", "quadrupole_coupling_size_MHz": 42.1, "highest_NQR_line_MHz": 21.5}, "S1": {"Vzz_1e21_V_per_m2": -10.4, "asymmetry": 0.1, "isotope": "33S", "quadrupole_coupling_size_MHz": 17.4, "highest_NQR_line_MHz": 8.73}, "S2": {"Vzz_1e21_V_per_m2": 5.77, "asymmetry": 0.03, "isotope": "33S", "quadrupole_coupling_size_MHz": 9.68, "highest_NQR_line_MHz": 4.84}, "S3": {"Vzz_1e21_V_per_m2": -2.03, "asymmetry": 0.78, "isotope": "33S", "quadrupole_coupling_size_MHz": 3.4, "highest_NQR_line_MHz": 1.86}, "S4": {"Vzz_1e21_V_per_m2": 7.48, "asymmetry": 0.84, "isotope": "33S", "quadrupole_coupling_size_MHz": 12.6, "highest_NQR_line_MHz": 6.98}}}, "ground_state": {"method": "r²SCAN", "program": "dft", "energy_above_hull_meV_per_atom": 1, "magnetic_order": "none"}, "notes_on_the_results": {"notes": ["By Löwdin's projections, Bi1's p orbital along the axis of Vzz holds 0.77 electrons, and the two across it 0.71 each on average; Bi2's p orbital along the axis of Vzz holds 0.75 electrons, and the two across it 0.71 each on average. These counts move charge from anions to cations, so they compare only between sites with like neighbours, and to about 0.03 electron. In our tests an imbalance of under 0.2 electron followed the gradient poorly.", "Where the asymmetry is near 1, Vzz's sign and axis say little."]}, "run_times": {"this_property": ["r²SCAN single point with electric field gradients (16 atoms, 96 k-points, 800 eV cutoff): 88 s on 4 vCPUs (AMD EPYC).", "r²SCAN single point (16 atoms, 96 k-points): 55 s on 4 vCPUs (AMD EPYC).", "Together these used 9.5 vCPU-minutes."]}}